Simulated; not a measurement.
{"formula": "LaPt4CuGa2", "space_group": "R-3m", "property": "electric field gradients and quadrupole couplings", "method": {"name": "r²SCAN", "program": "dft", "known_error": "These runs use's own PAW data, which differ from the ground state's."}, "notes": ["The gradients are for atoms at rest. Vzz is the tensor's principal value of largest size. A coupling is the size of eQVzz/h, for the isotope's tabulated quadrupole moment Q (Stone, IAEA, INDC(NDS)-0833, 2021). A site's number counts its element's sites in the structure's order.", "Spin–orbit coupling is left out, which can move the gradients at and beside Pt. In our tests it moved some heavy elements' by next to nothing, and Bi's in Bi₂Se₃ by over half."], "caution": "Some of these results are doubtful; see the notes after them.", "structure": {"cell": {"a": 4.251, "c": 26.755}, "sites": [["La", "3a", 0, 0, 0], ["Pt", "6c", 0, 0, 0.1345], ["Pt", "6c", 0, 0, 0.4056], ["Cu", "3b", 0, 0, 0.5], ["Ga", "6c", 0, 0, 0.2364]], "relaxed_in": "r²SCAN", "starting_structure": "a calculated one from the Alexandria database"}, "values": {"sites": {"La": {"Vzz_1e21_V_per_m2": -9.48, "asymmetry": 0.0, "isotope": "139La", "quadrupole_coupling_size_MHz": 47.2, "highest_NQR_line_MHz": 10.1}, "Pt1": {"Vzz_1e21_V_per_m2": 3.26, "asymmetry": 0.0, "Vzz_axis": "along c (towards a neighbouring Ga)"}, "Pt2": {"Vzz_1e21_V_per_m2": -3.85, "asymmetry": 0.0, "Vzz_axis": "along c (towards a neighbouring Cu)"}, "Cu": {"Vzz_1e21_V_per_m2": -0.65, "asymmetry": 0.0, "isotope": "63Cu", "quadrupole_coupling_size_MHz": 3.45, "highest_NQR_line_MHz": 1.72}, "Ga": {"Vzz_1e21_V_per_m2": 6.09, "asymmetry": 0.0, "isotope": "69Ga", "quadrupole_coupling_size_MHz": 25.2, "highest_NQR_line_MHz": 12.6}}}, "ground_state": {"method": "r²SCAN", "program": "dft", "energy_above_hull_meV_per_atom": 62, "magnetic_order": "none"}, "notes_on_the_results": {"notes": ["By Löwdin's projections in the DFT code, Pt1's d orbitals hold 9.11 electrons, and dxy + dx²−y² − (dxz + dyz)/2 − dz² is 0.00, with z along the axis of Vzz; Pt2's d orbitals hold 9.04 electrons, and dxy + dx²−y² − (dxz + dyz)/2 − dz² is −0.12, with z along the axis of Vzz. These counts move charge from anions to cations, so they compare only between sites with like neighbours, and to about 0.03 electron. A positive imbalance makes Vzz more positive, but uneven p orbitals, which aren't counted, often outweigh it.", "The gradient at Pt1 and Pt2 is what is left of large parts that cancel.", "At La, Cu and Ga, a coarser mesh of k-points may change the gradient by up to a quarter, or by 0.04 × 10²¹ V/m² where it is small.", "We haven't compared a gradient at Pt1 and Pt2 with measurement, so the known error doesn't cover it."]}, "run_times": {"this_property": ["r²SCAN single point with electric field gradients (8 atoms, 3,267 k-points): 1.7 min on 4 vCPUs (Intel Xeon).", "r²SCAN single point with electric field gradients on a coarser k-mesh as a check (8 atoms, 1,350 k-points): 26 s on 4 vCPUs (Intel Xeon).", "r²SCAN single point (8 atoms, 722 k-points): 18 s on 4 vCPUs (AMD EPYC).", "Together these used 9.6 vCPU-minutes."]}}